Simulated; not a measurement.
{"formula": "NiAu2InO6", "space_group": "C2/c", "property": "electronic permittivity and Born charges", "method": {"name": "HSE06 perturbation theory, with the ions held, on the structure from r²SCAN+U (U = 2.4 eV on Ni), in its magnetic order", "program": "dft", "known_error": "In our tests of HSE06 on 15 magnetic insulators, beside four in which it gave no value or didn't finish, the electronic permittivity was typically 6% from the measured one, and no crystal's mean error was much over 10%, except in two compounds of Eu, whose values were 20 and 51% too high."}, "notes": ["The indices and the reflectance, at normal incidence, hold well below the gap and above the vibrations, and the polarisability is by Clausius and Mossotti's relation. A single permittivity is a mean over directions, and the single index and the reflectance follow from the mean electronic permittivity. The principal indices are listed lowest first, and the birefringence is their spread.", "Tensors have x along a and y in the plane of a and b, and a Born tensor is that of the atom at its site's listed position, with a row for each direction of the field. An element's sites are numbered in the structure's order.", "The structure's stability wasn't tested in HSE06.", "The values leave out spin–orbit coupling.", "The remaining notes are on the crystal's structure and ground state.", "In our tests on oxides, the gap in r²SCAN with a U missed measured ones by 0.5 eV on average, and was about as often too wide as too narrow.", "r²SCAN+U can choose the wrong magnetic order, or give one to a crystal that really has none."], "caution": "Some of these results are doubtful; see the notes after them.", "structure": {"cell": {"a": 11.729, "b": 7.213, "c": 5.767, "beta": 103.47}, "sites": [["Ni", "4e", 0, 0.1113, 0.25], ["Au", "8f", 0.247, 0.363, 0.2502], ["In", "4e", 0, 0.6642, 0.25], ["O", "8f", 0.077, 0.3064, 0.1314], ["O", "8f", 0.084, 0.0788, 0.6315], ["O", "8f", 0.1781, 0.3863, 0.7213]], "relaxed_in": "r²SCAN+U (U = 2.4 eV on Ni)", "starting_structure": "a calculated one from the Alexandria database"}, "values": {"electronic_permittivity": 6.74, "refractive_index": 2.6, "principal_refractive_indices": [2.157, 2.776, 2.803], "birefringence": 0.647, "reflectance_below_the_gap": 0.197, "electronic_polarisability_Å3_per_formula_unit": 18.6, "electronic_permittivity_tensor": [[7.81, 0, 0.4], [0, 7.71, 0], [0.4, 0, 4.7]], "born_charges_e": [{"site": "Ni", "mean": 2.63, "tensor": [[2.39, 0, -1.13], [0, 2.91, 0], [-0.48, 0, 2.6]]}, {"site": "Au", "mean": 2.16, "tensor": [[2.73, -0.64, 0.71], [-0.93, 2.75, 0.25], [0.57, 0.34, 0.99]]}, {"site": "In", "mean": 3.6, "tensor": [[3.86, 0, 0.19], [0, 3.26, 0], [0.29, 0, 3.69]]}, {"site": "O1", "mean": -1.78, "tensor": [[-2.39, -0.97, -0.24], [-0.85, -1.37, -0.05], [-0.41, 0.17, -1.57]]}, {"site": "O2", "mean": -1.8, "tensor": [[-2.5, -0.78, -0.24], [-0.83, -1.41, 0.02], [-0.36, 0.13, -1.49]]}, {"site": "O3", "mean": -1.7, "tensor": [[-0.97, -0.07, 0.24], [-0.18, -3.05, 0.06], [0.3, 0, -1.07]]}]}, "ground_state": {"method": "r²SCAN+U", "program": "dft", "energy_above_hull_meV_per_atom": 59, "magnetic_order": "antiferromagnetic"}, "notes_on_the_results": {"notes": ["Where the gap without exact exchange is narrow or closed, as it is here, HSE06's electronic permittivity can be far off.", "The remaining notes are on the crystal's structure and ground state.", "The crystal's relaxation moved far from the starting structure."]}, "run_times": {"this_property": ["HSE06 single point (40 atoms, 24 k-points, spin-polarised): 34 min on 16 vCPUs (Intel Xeon).", "HSE06 DFPT permittivity and Born charges with their ground state (40 atoms, 24 k-points, further k-points of its own for the field's response, spin-polarised): 19 min on 32 vCPUs (AMD EPYC).", "Together these used 19 vCPU-hours."]}}